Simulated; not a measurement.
{"step": "Si2Cl6* → SiCl2SiCl3* + Cl*", "covered_by": "(Cp)*, 6 in the cell, or 3.3 a nm²", "abbreviations": {"Cp": "cyclopentadienyl, C5H5"}, "face": "C54-TiSi₂(111)", "about": "Part of a network of reactions for the thermal atomic layer deposition of TiSi2 on itself. The slab was cut from the crystal at rev-vdW-DF2's lattice (a = 4.805, b = 8.267, c = 8.541 Å), and is 6.9 Å thick, with its lowest 42% of atoms held and Si outermost. In rev-vdW-DF2 it had the lowest surface energy of 26 endings of 9 low-index faces that aren't polar, each in its smallest cell, at chemical potentials midway between those of the film's equilibria with its two neighbouring solids. In rev-vdW-DF2's tests of this slab with Cl, CO and an adatom, a finer k-mesh than the energies' moved an energy of adsorption by up to 0.01 eV (1.1%), a wider cell (where the site was the same) by 0.006 eV (0.5%), and more held layers by 0.04 eV (3.5%), where the percentages are of those energies' mean size. The film is taken to be this form of the crystal, though it may grow in another, or be amorphous.", "method": "Plane-wave PAW DFT in our DFT code. rev-vdW-DF2 made the structures and vibrations, from starts that learned potentials proposed, and r²SCAN+rVV10, optB88-vdW and RPBE are single points on those structures. optB88-vdW is close kin to rev-vdW-DF2, so their agreement shows little. RPBE has no dispersion, so it binds large fragments too weakly, to the slab and to each other. A star marks what is adsorbed. Energies are electronic, with no zero-point energy unless they say so. PET-MAD ran with D3 dispersion. The slab is Ti32Si64, with its lowest 40 atoms held, in a cell of 1.82 nm² by 27.5 Å, with a dipole correction. Its k-mesh is 2×2 shifted for structures and 2×2 shifted for energies, which are extrapolated from a Gaussian smearing of 0.2 eV. Each energy had a search for lower electronic states. rev-vdW-DF2's also tested for a magnet, and the other methods have spin only where it found one. In a bond or a structure the slab's atoms are marked (s) and the layer's (l), and z is from the slab's highest atom under the layer alone. Atoms count as bonded within 1.22 times the sum of their covalent radii plus 0.1 Å, and hollows of different stacking aren't told apart. Wavenumbers are with the slab held still, so by the reduced mass the stretch of a bond to one of its atoms is too low, by up to about half where that atom is much the lighter. The layer is held still too, so the stretch of a heavy atom's bond to one of its light atoms can be several times too low. The layer's copies are spectators, and whatever the equation names is added to them. Every structure has that same count, which stay whole on the slab but are arranged anew, and its energy is taken against the layer alone, as its own search arranged it, which needn't be the lowest way. What is added can squeeze the spectators into the rest of a small cell, which can cost more than on a wide face at this coverage. Only a metal atom that is added, bare or in a complex, may bond to spectators, and not if one of its ligands is their like. Any other bond to one counts as another species, and so as another step. Whether such a layer would form, or last at a process's temperature, isn't tested here. Each reactant and product is at its lowest found, in a cell of its own with the whole layer. But Si2Cl6* was sought by landing the free molecule, so a lower form may lie behind a barrier. A path may pass through such a form, and the values still count from the given one.", "the_layer_alone_in_rev-vdW-DF2": {"copies_by_their_bonds": {"C to 1 Si": 5, "C to 1 Si and 1 Ti; H to 1 Ti": 1}}, "search": "The learned potential PET-MAD began 18 scans and 40 guesses with the bonds half made, tried tops in 64 further arrangements of the spectators, and refined the lowest. DFT tried 3 of its lowest paths, and a lower one may exist. Moves between sites, of the spectators too, are taken to be faster than the step.", "known_errors": ["Against 15 barriers of small molecules on Ru, Rh, Ir and NiAl, derived from measurements (three are those of functionals that match molecular beams, one of them RPBE), the mean absolute error was 0.41 eV (46% of the mean size) in rev-vdW-DF2, 0.50 (55%) in r²SCAN+rVV10, 0.35 (39%) in optB88-vdW and 0.16 (18%) in RPBE. On average rev-vdW-DF2 put the 7 from the gas 0.56 eV (77%) too low, the 5 splittings on the surface 0.29 eV (31%) too low and the 3 recombinations 0.28 eV (22%) too high. In rev-vdW-DF2, 29 differences between them of over 0.2 eV (0.87 on average) were 58% off, and 86% had the right sign. So rev-vdW-DF2 missed our pass mark (0.2 eV and 25%, with differences under 50% off and 85% right in sign). RPBE met it. Trends between faces are barely tested. No measured case had a halogen, a precursor or a large ligand, or was on Mo or a silicide.", "That check is of clean faces. Among spectators only two values were checked, water's binding among O on Ru and CO's barrier to burning among O on Rh (with 0.44 of a layer, against the measured 0.5), and the mean absolute error was 0.18 eV (20% of the mean size) in rev-vdW-DF2, 0.33 (37%) in r²SCAN+rVV10, 0.18 (21%) in optB88-vdW and 0.27 (30%) in RPBE. These are too few for a pass.", "A lower arrangement may exist. A fragment that is no step's reactant has seldom had such a start.", "Of 161 random states and tops on covered faces, a search twice as long from another seed found one lower by over 0.1 eV for 29 (18%), by 1.12 eV at most, and only a higher one for 25. It found one for 1 of the 2 that had none.", "In 14 random cases with no spin in the narrower cells, VASP's r²SCAN+rVV10 gave the saddles' heights over their two ends within 0.008 eV of this program's on average (1.0% of their mean size), and 0.04 eV at worst."], "outcome": "The top is a saddle that was converged on DFT's forces, with a negative curvature along its mode. DFT relaxations from its two sides gave the structures before and after it. Those could stop at 0.05 eV/Å, so either may be a shelf and no true minimum.", "top_above_the_reactants_eV": {"covered": {"r²SCAN+rVV10": 1.7, "optB88-vdW": 1.38, "RPBE": 2.15}, "clean": {"rev-vdW-DF2": 0.41, "r²SCAN+rVV10": 0.56, "optB88-vdW": 0.47, "RPBE": 0.89}}, "top_above_the_free_molecule_eV": {"covered": {"r²SCAN+rVV10": 1.12, "optB88-vdW": 0.57, "RPBE": 2.58, "signs": "agree"}, "clean": {"rev-vdW-DF2": -0.08, "r²SCAN+rVV10": 0.06, "optB88-vdW": -0.18, "RPBE": 1.27}}, "rates": {"about": "By transition-state theory, at kT/h over the highest in free energy of the top and the two sides, with no tunnelling, diffusion or count of equivalent paths. Where two fragments meet, a constant is per site, and is to be multiplied by both coverages. The adsorbate's atoms vibrate harmonically on a rigid slab, with imaginary modes and those under 50 cm⁻¹ raised to that, which understates the entropy of what is loosely bound. They leave out the layer's own vibrations and the entropy of its arrangements. The products apart have no energy here, so no rise to them is counted.", "°C": [200, 300, 400], "forward": {"rev-vdW-DF2_zero_point_change_to_the_top_eV": -0.05, "rev-vdW-DF2_prefactor_over_the_top_at_300_°C_per_s": "7.1e+12", "log10_rate_constant_per_s": {"rev-vdW-DF2": [-1.6, 1.0, 2.8], "r²SCAN+rVV10": [-4.8, -1.6, 0.6], "optB88-vdW": [1.1, 2.9], "RPBE": [-9.6, -5.6, -2.8], "range_without_RPBE": [3.4, 2.7, 2.3]}}, "from_the_gas": {"about": "Of an ideal gas that is trapped at every collision, and then either leaves or takes this step, on 15 sites a nm². It assumes a free way to where the path begins, which may be a ready hole in the layer, so the real chance may be orders of magnitude lower.", "collisions_per_site_and_s_at_10_Pa": [4900.0, 4500.0, 4100.0], "log10_chance_per_collision_if_the_way_in_is_free": {"rev-vdW-DF2": [-13.2, -11.5, -10.2], "r²SCAN+rVV10": [-16.2, -14.0, -12.4], "optB88-vdW": [-10.4, -9.2, -8.3], "RPBE": [-31.8, -26.8, -23.3], "range": [21.4, 17.6, 15.0], "range_without_RPBE": [5.8, 4.8, 4.1]}}}, "in_rev-vdW-DF2": {"apart": {"Si2Cl6*": "it lies clear of the slab"}, "along_the_path": {"before": {"eV_against_the_top_on_the_structures_mesh": -1.02, "parting_Cl1–Si2_Å": 2.06, "bonded": "it lies clear of the slab"}, "top": {"eV_against_the_top_on_the_structures_mesh": 0.0, "parting_Cl1–Si2_Å": 2.48, "bonded": "Cl to 1 Ti"}, "after": {"eV_against_the_top_on_the_structures_mesh": -0.16, "parting_Cl1–Si2_Å": 3.03, "bonded": "Cl to 1 Ti"}}, "at_the_top": {"bonds_to_the_slab_Å": {"Cl1–Ti(s)": [2.77]}, "own_bonds_Å": {"Cl1–Si2": 2.48, "Si2–Cl3": 2.1, "Si2–Cl4": 2.1, "Si2–Si5": 2.42, "Si5–Cl6": 2.07, "Si5–Cl7": 2.06, "Si5–Cl8": 2.06}, "bader_charge_e": -0.63, "bader_charges_e": {"Cl1": -0.62, "Si2": 1.55, "Cl3": -0.72, "Cl4": -0.72, "Si5": 2.04, "Cl6": -0.73, "Cl7": -0.73, "Cl8": -0.71}, "work_function_eV": {"the_layer_alone": 4.22, "with_it": 4.82}, "wavenumbers_cm-1": "125i 23 27 39 43 44 49 64 73 98 104 126 134 157 164 181 194 220 321 428 485 495 542 546", "to_the_nearest_spectators_Å": ["Cl4–H(l) 2.63", "Cl3–H(l) 2.66", "Cl3–H(l) 2.73"], "structure_Å": "Cl1 0.00 0.00 1.68; Si2 1.30 0.27 3.78; Cl3 0.67 2.18 4.39; Cl4 0.13 -1.14 4.83; Si5 3.22 0.14 5.24; Cl6 4.34 -1.54 4.82; Cl7 4.42 1.81 5.09; Cl8 2.64 0.02 7.22; Ti(s) -0.35 0.38 -1.04; H(l) -1.84 -1.58 3.14; H(l) -1.90 2.04 3.72; H(l) 1.63 4.15 2.76"}}, "notes": ["Some of the clean face's values are from a cell of another width.", "The two faces' tops are bound in unlike ways, so their difference includes a change of path.", "In RPBE the reactant lies above the free molecule at this structure, so barriers and rates from that state mean little there."], "doubts": ["Some of these results are doubtful; see the notes after them."], "notes_on_the_results": {"doubts": ["Past the top one product has yet to bond to the surface. DFT didn't follow the rest of the way, so the barrier may be too low."]}, "run_times": ["a search for a fragment's layers with the learned potential PET-MAD (216 atoms): 9,488 s on 16 vCPUs (AMD EPYC).", "anneals by molecular dynamics, and relaxations with a learned potential, and not DFT (156 atoms): 101 s on one shared H100.", "relaxations with a learned potential, and not DFT (156 atoms): 2 s on one shared H100.", "rev-vdW-DF2 relaxation of a slab in our DFT code, 4 runs (156 atoms): 371 to 689 s each on 16 vCPUs (AMD EPYC).", "rev-vdW-DF2 single point on a slab in our DFT code, with a search for lower electronic states, 4 runs (156 to 164 atoms): 84 to 2,187 s each on 16 vCPUs (AMD EPYC, Intel Xeon).", "a search for a fragment's poses with the learned potential PET-MAD (104 atoms): 553 s on 16 vCPUs (Intel Xeon).", "a search for a step's saddles with the learned potential PET-MAD, 2 runs (104 to 164 atoms): 2,289 to 4,309 s each on 16 vCPUs (Intel Xeon).", "a search for a fragment's poses among spectators with the learned potential PET-MAD (164 atoms): 973 s on 16 vCPUs (Intel Xeon).", "rev-vdW-DF2 search for a saddle and its ends in our DFT code, with the learned potential PET-MAD choosing the steps (164 atoms): 4,016 s on 16 vCPUs (Intel Xeon).", "r²SCAN+rVV10 single point on a slab in our DFT code, with a search for lower electronic states, 2 runs (156 to 164 atoms): 145 to 310 s each on 16 vCPUs (AMD EPYC).", "optB88-vdW single point on a slab in our DFT code, with a search for lower electronic states, 2 runs (156 to 164 atoms): 44 to 52 s each on 16 vCPUs (AMD EPYC).", "RPBE single point on a slab in our DFT code, with a search for lower electronic states, 2 runs (156 to 164 atoms): 51 to 92 s each on 16 vCPUs (Intel Xeon).", "rev-vdW-DF2 force constants of an adsorbate by finite differences in our DFT code, 2 runs (164 atoms): 978 to 1,017 s each on 16 vCPUs (Intel Xeon)."]}